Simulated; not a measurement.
{"formula": "BaSr2In4", "space_group": "Immm", "property": "plasma frequency and Fermi velocity", "method": {"name": "r²SCAN", "program": "The DFT code and BoltzTraP2 26.3.1", "known_error": "In our tests on 28 metals, its plasma frequencies missed the measured ones by 13% in the median and were mostly too high, most of all in the magnets Fe and FeSn, at 1.7 and 2.6 times the measured."}, "notes": ["BoltzTraP2 interpolated the bands from 373 irreducible k-points. The sums over the Fermi surface are at 300 K, without spin–orbit coupling. The plasma frequency is Drude's, unscreened. All electrons are taken to have one mean free path λ, which isn't calculated. Correlations that make electrons heavier are left out."], "values": {"plasma_frequency_eV": 3.57, "rms_fermi_velocity_1e5_m_per_s": 5.84, "resistivity_times_mean_free_path_1e-16_ohm_m2": 24.0, "lowest_plasma_frequency_eV": 1.8, "highest_plasma_frequency_eV": 5.24, "resistivity_times_mean_free_path_along_best_axis_1e-16_ohm_m2": 11.7, "resistivity_times_mean_free_path_along_worst_axis_1e-16_ohm_m2": 85.7}, "structure": {"cell": {"a": 4.471, "b": 5.011, "c": 21.838}, "sites": [["Ba", "2a", 0, 0, 0], ["Sr", "4j", 0.5, 0, 0.3102], ["In", "4i", 0, 0, 0.4318], ["In", "4j", 0.5, 0, 0.1445]], "relaxed_in": "r²SCAN", "starting_structure": "a calculated one from the Alexandria database"}, "ground_state": {"method": "r²SCAN", "program": "dft", "energy_above_hull_meV_per_atom": 38, "magnetic_order": "none"}, "notes_on_the_results": {"notes": ["The plasma frequency is 5.24 eV along a, 2.72 along b and 1.80 along c, with a root mean square of 3.57. On their own k-mesh, these sums have 0.50 states per eV and atom at the Fermi level.", "The resistivity times λ is 11.7 × 10⁻¹⁶ Ω m² along a, 36.4 along b and 85.7 along c, with a harmonic mean of 24.0."]}, "run_times": {"this_property": ["r²SCAN single point with band energies (7 atoms, 200 k-points, bands at 73 k-points): 29 s on 4 vCPUs (AMD EPYC).", "r²SCAN single point with band energies, 4 runs (7 atoms, 200 k-points): from 9 s (bands at 176 k-points) to 13 s (bands at 373 k-points) on 16 vCPUs (AMD EPYC), summing to 46 s.", "BoltzTraP2, band interpolation and Boltzmann transport, 3 runs (7 atoms, 5 bands): from 3 s (73 irreducible k-points) to 3 s (373 irreducible k-points) on 4 vCPUs (AMD EPYC), summing to 9 s.", "Together these used 15 vCPU-minutes."]}}